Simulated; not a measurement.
{"material": "amorphous In₃₈Zn₃₀Sn₂₃Hf₉ oxide", "family": "amorphous oxide semiconductors", "design": {"base": "In", "second": "Zn", "second_percent": 30, "third": "Sn", "third_percent": 23, "fourth": "Hf", "fourth_percent": 9}, "nominal_atomic_percent": {"Hf": 3.59, "In": 15.14, "O": 60.16, "Sn": 9.16, "Zn": 11.95}, "method": "One cell of this glass, which learned potentials quenched from the melt and DFT then relaxed. One cell's values scatter about the glass's. Springs kept the hot anions from pairing. So fast a quench leaves more disorder than a real glass has, and the composition may really crystallise or unmix. VASP then calculated the cells in r²SCAN+rVV10 at one k-point, without spin. A cell counts as relaxed if no force is over 0.15 eV/Å. A learned potential proposes how the ions follow a strain or a field, and directions in which it slides are pinned. That can leave one cell's modulus a fifth too high. The moduli are Voigt's averages, an upper bound. Neighbours are counted within 1.32 times the cation's usual distance to its three nearest anions, and their means are over the cations. The mean bond length averages each kind of bond's median. The formation energy is from the elements' crystals and molecules, whose runs had their own cutoff and k-meshes, with no correction. The electrons' responses are plain r²SCAN's. ε∞ is from our DFT code, by perturbation theory on a 3×3×3 mesh, with the cells as VASP had relaxed them. The ions' part of κ is VASP's, with Born charges from a finite field at one k-point. The spectrum is VASP's, of independent electrons on a 3×3×3 mesh, with the empty bands raised by HSE06's shift. Tauc's line is fitted where α is 30,000 to 200,000 per cm, and no gap is given where it ends well below the cells' lowest transitions. The index is at 633 nm, from our DFT code's ε∞, with that spectrum's dispersion.", "check_against_measurements": {"summary": "Against measurements on dense films and bulk glasses of oxides and oxynitrides, this method's mean error, and its root-mean-square error in a change, were: density 1% low and 5% (45 cases); Young's modulus 18% low and 21% (29 cases); index 1% high and 3% (34 cases); dielectric constant κ 3% low and 37% (76 cases); Tauc gap 13% low and 23% (31 cases, and 1 with no value). Over amorphous materials of all sorts, they were 1% high and 2% for 50 bond lengths, and 1% high and 13% for 53 coordination numbers. No formation energy or thermal conductivity was compared. Those cases had ε∞ from VASP's finite field at one k-point, so the index and κ with our DFT code's ε∞ haven't been compared with measurements.", "properties": {"density": {"bar": "met", "least_change_taken_as_resolved": "12%"}, "Young's modulus": {"bar": "missed, with an error in a change of 21% (23% among films), against a bar of 11% and 64% for predicting no change", "least_change_taken_as_resolved": "26%"}, "refractive index": {"bar": "missed, with an error in a change of 4.1% among films, against a bar of 3.5% and 19% for predicting no change", "least_change_taken_as_resolved": "7%"}, "dielectric constant κ": {"bar": "missed, with an error in a change of 37% (45% among films), against a bar of 15% and 90% for predicting no change", "least_change_taken_as_resolved": "57%"}, "mean bond length": {"bar": "missed, with an error in a change of 2.7% among films, against a bar of 2% and 22% for predicting no change", "least_change_taken_as_resolved": "4%"}, "mean coordination number": {"bar": "missed, with an error in a change of 13% (15% among films), against a bar of 10% and 69% for predicting no change", "least_change_taken_as_resolved": "17%"}}}, "atoms_in_the_cell": {"Hf": 4, "In": 16, "O": 62, "Sn": 9, "Zn": 12}, "density_g_per_cm3": 6.918, "youngs_modulus_gpa": 119.442, "mean_coordination": 5.561, "mean_bond_length_angstrom": 2.096, "formation_energy_ev_per_atom": -1.932, "static_dielectric_constant": 18.106, "refractive_index": 2.157, "bulk_modulus_gpa": 116.866, "shear_modulus_gpa": 44.914, "electronic_dielectric_constant": 4.428, "hse06_gap_between_levels_at_gamma_ev": 2.388, "failures": [], "structure_from_the_learned_potential": {"cubic_cell_side_angstrom": 10.919, "positions_angstrom": {"Hf": [[4.822, 5.951, 7.605], [2.048, 0.219, 9.102], [1.619, 6.219, 6.848], [7.887, 3.888, 3.606]], "In": [[10.231, 1.926, 8.749], [6.41, 6.446, 2.331], [2.706, 8.14, 9.039], [4.51, 0.552, 0.545], [5.996, 8.238, 5.096], [1.994, 8.999, 5.102], [4.914, 2.956, 9.257], [4.156, 6.105, 0.087], [3.066, 0.708, 3.369], [3.074, 6.302, 3.765], [8.469, 6.992, 7.028], [5.012, 3.994, 4.973], [7.177, 9.328, 1.0], [1.476, 9.352, 1.037], [10.008, 9.384, 9.037], [7.196, 2.654, 7.281]], "O": [[7.37, 7.255, 0.628], [5.554, 4.092, 7.023], [10.0, 8.007, 2.759], [6.389, 6.881, 6.614], [1.232, 6.948, 4.825], [5.879, 4.919, 1.0], [8.262, 6.222, 8.925], [8.842, 5.562, 2.618], [0.41, 3.054, 1.661], [1.149, 5.622, 2.655], [9.3, 3.748, 7.89], [8.009, 10.661, 2.356], [0.132, 0.045, 8.059], [1.158, 4.354, 6.017], [1.934, 8.204, 7.066], [10.814, 6.294, 7.911], [5.545, 1.397, 7.965], [6.485, 5.335, 4.086], [0.026, 9.676, 5.073], [8.45, 2.724, 1.996], [0.413, 3.628, 9.613], [8.561, 0.991, 7.356], [0.72, 1.13, 10.426], [4.776, 7.556, 9.131], [2.434, 7.482, 0.143], [8.062, 3.365, 5.534], [4.255, 6.95, 2.052], [3.228, 1.937, 9.897], [6.321, 8.429, 2.996], [10.907, 10.621, 2.097], [3.195, 10.687, 5.255], [5.104, 5.035, 9.434], [2.688, 4.552, 0.426], [10.514, 6.15, 0.113], [6.31, 0.695, 5.395], [6.997, 3.205, 9.274], [4.924, 10.89, 2.562], [9.426, 0.818, 4.392], [3.892, 2.264, 5.38], [0.997, 9.257, 9.78], [5.81, 9.614, 6.914], [8.69, 4.332, 10.798], [3.659, 4.333, 3.344], [9.491, 5.928, 5.523], [5.953, 10.202, 10.55], [8.586, 8.989, 7.653], [9.231, 9.288, 0.044], [0.035, 2.153, 6.532], [1.482, 2.01, 4.041], [2.569, 1.379, 7.45], [3.631, 10.113, 8.295], [2.441, 9.548, 2.875], [5.695, 2.254, 0.455], [6.132, 2.779, 3.414], [3.122, 2.054, 1.693], [10.107, 3.835, 3.993], [2.835, 5.991, 8.385], [8.898, 1.255, 10.305], [8.064, 9.124, 5.013], [3.966, 8.068, 4.585], [2.929, 10.359, 10.867], [3.624, 5.664, 5.91]], "Sn": [[7.657, 2.6, 0.138], [1.738, 2.791, 0.112], [10.465, 6.276, 3.741], [9.55, 9.877, 3.568], [9.949, 5.142, 9.33], [1.964, 2.491, 5.947], [10.003, 3.904, 5.997], [4.442, 0.463, 6.624], [7.614, 10.442, 6.465]], "Zn": [[6.587, 0.796, 3.433], [9.845, 0.267, 0.67], [10.508, 1.929, 3.22], [1.374, 5.97, 0.714], [7.018, 5.504, 10.259], [1.886, 3.659, 2.871], [5.426, 9.38, 8.901], [9.887, 4.331, 1.409], [4.341, 8.885, 2.717], [9.319, 7.431, 0.897], [4.844, 3.418, 1.924], [10.473, 0.326, 6.097]]}}, "structure_relaxed_by_dft": {"cubic_cell_side_angstrom": 10.901, "positions_angstrom": {"Hf": [[4.817, 5.94, 7.597], [2.038, 0.22, 9.09], [1.616, 6.211, 6.827], [7.858, 3.888, 3.601]], "In": [[10.197, 1.919, 8.728], [6.43, 6.432, 2.313], [2.708, 8.13, 9.032], [4.496, 0.545, 0.543], [6.002, 8.194, 5.074], [1.997, 8.98, 5.084], [4.9, 2.946, 9.244], [4.159, 6.101, 0.087], [3.037, 0.698, 3.357], [3.081, 6.296, 3.749], [8.47, 6.987, 7.019], [4.992, 3.989, 4.967], [7.181, 9.315, 0.992], [1.456, 9.325, 1.038], [9.995, 9.354, 9.015], [7.181, 2.651, 7.27]], "O": [[7.36, 7.245, 0.598], [5.535, 4.079, 7.021], [9.992, 7.998, 2.746], [6.386, 6.858, 6.615], [1.23, 6.935, 4.815], [5.893, 4.885, 1.003], [8.258, 6.223, 8.913], [8.804, 5.564, 2.609], [0.404, 3.047, 1.655], [1.144, 5.614, 2.647], [9.281, 3.759, 7.87], [8.0, 10.655, 2.344], [0.14, 0.039, 8.046], [1.152, 4.349, 6.003], [1.951, 8.193, 7.047], [10.79, 6.308, 7.897], [5.538, 1.386, 7.959], [6.462, 5.341, 4.088], [0.024, 9.641, 5.068], [8.448, 2.718, 2.003], [0.425, 3.62, 9.58], [8.544, 0.992, 7.358], [0.705, 1.12, 10.417], [4.782, 7.529, 9.12], [2.441, 7.474, 0.16], [8.046, 3.348, 5.519], [4.27, 6.933, 2.05], [3.217, 1.921, 9.889], [6.336, 8.418, 2.976], [10.894, 10.632, 2.115], [3.155, 10.688, 5.257], [5.086, 5.02, 9.424], [2.697, 4.538, 0.421], [10.509, 6.152, 0.099], [6.292, 0.7, 5.383], [6.985, 3.209, 9.258], [4.905, 10.868, 2.564], [9.384, 0.811, 4.411], [3.881, 2.259, 5.369], [0.997, 9.236, 9.765], [5.806, 9.592, 6.894], [8.691, 4.325, 10.778], [3.632, 4.322, 3.345], [9.474, 5.919, 5.508], [5.933, 10.172, 10.539], [8.569, 8.984, 7.635], [9.229, 9.283, 0.046], [0.031, 2.151, 6.528], [1.459, 1.991, 4.047], [2.573, 1.398, 7.458], [3.629, 10.096, 8.288], [2.427, 9.517, 2.871], [5.682, 2.239, 0.456], [6.116, 2.78, 3.406], [3.101, 2.047, 1.695], [10.088, 3.84, 3.974], [2.827, 5.985, 8.374], [8.869, 1.261, 10.283], [8.055, 9.097, 4.992], [3.973, 8.062, 4.571], [2.912, 10.333, 10.858], [3.614, 5.661, 5.903]], "Sn": [[7.636, 2.609, 0.145], [1.729, 2.787, 0.117], [10.443, 6.267, 3.732], [9.533, 9.863, 3.563], [9.939, 5.137, 9.311], [1.96, 2.485, 5.944], [9.981, 3.893, 5.982], [4.437, 0.449, 6.616], [7.609, 10.43, 6.434]], "Zn": [[6.577, 0.794, 3.418], [9.84, 0.287, 0.665], [10.469, 1.909, 3.201], [1.382, 5.957, 0.711], [7.005, 5.497, 10.222], [1.855, 3.65, 2.894], [5.44, 9.355, 8.877], [9.87, 4.325, 1.412], [4.348, 8.874, 2.702], [9.307, 7.416, 0.887], [4.807, 3.415, 1.916], [10.474, 0.314, 6.086]]}}, "run_times": ["r²SCAN response to a field in our DFT code, 4 runs (98 to 103 atoms): 32 to 36 s each on one H100."]}